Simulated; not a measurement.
{"formula": "Ge2As2Se5", "space_group": "P-3m1", "property": "band gap under pressure", "method": {"name": "r²SCAN+rVV10, from cells of slightly less and more volume with the shape and atoms relaxed, at 0 K", "program": "dft", "known_error": "In our tests of r²SCAN on nine mostly stiff crystals without moments, the gap's dE/d ln V was on average 1.0 eV from the measured one and its dE/dP 7 meV per GPa, though a soft crystal's error per GPa can be many times that."}, "notes": ["Its molecules, chains or layers are only weakly bound to one another, so the modulus, and any slope per GPa, is rough."], "caution": "The crystal's structure or ground state is in some doubt; see the notes after the results.", "structure": {"cell": {"a": 3.849, "c": 15.819}, "sites": [["Ge", "2d", "1/3", "2/3", 0.1059], ["As", "2c", 0, 0, 0.3195], ["Se", "1a", 0, 0, 0], ["Se", "2d", "1/3", "2/3", 0.408], ["Se", "2d", "1/3", "2/3", 0.7919]], "relaxed_in": "r²SCAN+rVV10", "starting_structure": "a calculated one from the Alexandria database"}, "values": {"gap_slope_with_pressure_meV_per_GPa": null, "gap_slope_with_log_volume_eV": null, "least_direct_gap_slope_with_log_volume_eV": 1.46, "hydrostatic_bulk_modulus_GPa": 41.1}, "ground_state": {"method": "r²SCAN+rVV10", "program": "dft", "energy_above_hull_meV_per_atom": 98, "band_gap_eV": 0.56, "magnetic_order": "none"}, "notes_on_the_results": {"notes": ["With 2% less and more volume (steps of 0.02 in ln V), and the shape and atoms relaxed, the pressure changes by +0.93 and −0.72 GPa, which is a bulk modulus of 41.1 GPa. Each 1% of volume changes a by 0.17% and c by 0.66%.", "The r²SCAN+rVV10 gap changes by −37 meV when squeezed and by +27 meV when stretched. Those make no single slope, as the top of the valence bands moves to another k-point when squeezed. The squeezed side alone gives a dE/d ln V of 1.85 eV and the stretched side 1.35, and neither counts as a result.", "The least direct gap changes by −32 meV when squeezed and by +26 meV when stretched, so its dE/d ln V is 1.46 eV and its dE/dP is −35.4 meV per GPa.", "The remaining notes are on the crystal's structure and ground state.", "At its size, the gap in r²SCAN+rVV10 is typically 20 to 40% too narrow, by our tests, and can be under half the real one."]}, "run_times": {"this_property": ["r²SCAN+rVV10 relaxation in a fixed cell, 5 runs (9 atoms, 225 k-points): from 9 s (3 steps) to 13 s (4 steps) on 16 vCPUs (AMD EPYC), summing to 58 s.", "r²SCAN+rVV10 single point with band energies, 3 runs (9 atoms, 144 k-points): from 9 s to 18 s (both of those: bands at 38 k-points) on 4 vCPUs (AMD EPYC), summing to 45 s.", "Together these used 18 vCPU-minutes."]}}